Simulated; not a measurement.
{"formula": "Y4Nb2Zn3C3", "space_group": "C2/c", "property": "relaxed structure and formation energy", "method": {"name": "r²SCAN", "program": "dft", "known_error": "On alloys and other crystals with few anions or none in our tests, it missed measured formation enthalpies by 0.05 eV per atom and volumes by 1.5% on average. Its competing phases and elements may have used any of our builds. Put on one zero, their energies agreed within 0.13 meV per atom in nine of ten, but about one magnetic run in fifty ended in another state."}, "notes": ["A learned potential took the relaxation's first steps, and DFT finished it. No distortion of lower symmetry was looked for, except any that an order of spins or orbitals brings, so the crystal may be unstable against one.", "The hull is built from a list of measured and predicted phases of these elements, in the same method. Most of those were relaxed by a learned potential and then loosely by DFT, which in a few left the potential's cell as it was.", "In our tests the cohesive energies of 22 transition metals missed by 0.4 eV per atom on average, and a compound carries its elements' errors in proportion.", "The states at the Fermi level are averaged over about 0.1 eV.", "A label such as Y1 counts that element's sites, in the structure's order.", "Our list of phases has no other structure of this formula, so none was compared."], "structure": {"cell": {"a": 10.361, "b": 5.986, "c": 14.624, "beta": 105.01}, "sites": [["Y", "8f", 0.1218, 0.0704, 0.1056], ["Y", "8f", 0.2053, 0.0906, 0.3945], ["Nb", "8f", 0.0654, 0.4087, 0.9297], ["Zn", "4e", 0, 0.826, 0.25], ["Zn", "8f", 0.1185, 0.4642, 0.2476], ["C", "4c", 0.25, 0.25, 0], ["C", "8f", 0.0733, 0.2801, 0.5002]], "relaxed_in": "r²SCAN", "before_relaxation": {"source": "a calculated one from the Open Quantum Materials Database", "space_group": "C2/c", "cell": {"a": 10.374, "b": 5.985, "c": 14.731, "beta": 104.81}, "sites": [["Y", "8f", 0.1211, 0.0707, 0.1041], ["Y", "8f", 0.206, 0.0907, 0.396], ["Nb", "8f", 0.0654, 0.4089, 0.9297], ["Zn", "4e", 0, 0.8306, 0.25], ["Zn", "8f", 0.1209, 0.4628, 0.2473], ["C", "4c", 0.25, 0.25, 0], ["C", "8f", 0.074, 0.2779, 0.5001]]}}, "values": {"formation_energy_eV_per_atom": -0.457, "energy_above_hull_meV_per_atom": 65, "cohesive_energy_eV_per_atom": 5.17, "band_gap_eV": 0.0, "states_at_fermi_level_per_eV_per_atom": 0.5, "unenhanced_sommerfeld_coefficient_mJ_per_K2_per_mol_of_atoms": 1.17, "density_g_per_cm3": 5.87, "volume_Å3_per_atom": 18.25, "magnetic_order": "none", "dimensions_of_bonding": 3, "is_polar": false, "nearest_neighbours_Å": {"Nb–C": 2.12, "Zn–Zn": 2.48, "Y–C": 2.52}, "neighbours": {"Y1 and Y2": "3 C at 2.52 to 2.58 Å, 3 Zn at 3.03 to 3.19 Å, 4 Nb at 3.21 to 3.64 Å and 5 Y at 3.39 to 3.59 Å", "Nb": "3 C (2 at 2.12 and 1 at 2.14 Å), 3 Zn (1 at 2.89, 1 at 2.90 and 1 at 2.95 Å), 1 Nb at 2.95 Å and 8 Y at 3.21 to 3.64 Å", "Zn1 and Zn2": "2 Zn at 2.48 to 2.49 Å (59 to 60° apart), 2 Nb at 2.89 to 2.95 Å and 4 Y at 3.03 to 3.19 Å", "C1": "2 Nb at 2.14 Å (180° apart) and 4 Y (2 at 2.52 and 2 at 2.53 Å) [CNb₂Y₄ octahedron, angles 86 to 94°]", "C2": "2 Nb at 2.12 Å (88° apart) and 4 Y (1 at 2.53, 1 at 2.54 and 2 at 2.58 Å) [CNb₂Y₄ octahedron, angles 83 to 103°]"}, "lowest_mixture_of_other_formulas": [{"formula": "Y2NbC2", "space_group": "C2/c", "share_of_atoms": 0.476, "formation_energy_eV_per_atom": -0.541, "structure_is_by_analogy": true}, {"formula": "YZn2", "space_group": "Imma", "share_of_atoms": 0.321, "formation_energy_eV_per_atom": -0.453, "structure_is_by_analogy": true}, {"formula": "Nb6C5", "space_group": "C2/m", "share_of_atoms": 0.131, "formation_energy_eV_per_atom": -0.699, "structure_is_from": "the Materials Project"}, {"formula": "YZn", "space_group": "Pm-3m", "share_of_atoms": 0.071, "formation_energy_eV_per_atom": -0.385, "structure_is_from": "the Materials Project"}], "energy_above_that_mixture_meV_per_atom": 65}, "notes_on_the_results": {"notes": ["Through its 3 C, each Y shares edges with 2 Y and 1 Nb, and corners with 5 Y (Y–C–Y 83 to 180°) and 4 Nb. Through its 3 C, Nb shares edges with 2 Y and 1 Nb, and corners with 8 Y and 1 Nb (Nb–C–Nb 180°). That count leaves out Zn.", "The formation energy is relative to hcp Y (ferromagnetic in r²SCAN, unlike the real metal; the moments lower that metal by about 40 meV per Y atom), bcc Nb, hcp Zn and graphite.", "No lower state came from starting with parallel spins."]}, "run_times": {"relaxation_and_ground_state": ["The learned potential PET-MAD, first guess at the structure, which DFT may not use (24 atoms): 14 s on 4 vCPUs (AMD EPYC).", "r²SCAN single point, 5 runs (24 atoms): from 10 s (72 k-points, light settings) to 44 s (243 k-points) on 16 vCPUs (Intel Xeon), summing to 2.3 min.", "r²SCAN relaxation (24 atoms, 90 k-points, 5 steps): 14 s on 16 vCPUs (AMD EPYC).", "r²SCAN single point with band energies (24 atoms, 120 k-points, bands at 164 k-points): 67 s on 16 vCPUs (Intel Xeon).", "Together these used 60 vCPU-minutes."]}}